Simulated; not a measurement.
{"formula": "ScZnAl2", "space_group": "P4/mmm", "property": "Bader charges", "method": {"name": "r²SCAN, with Bader's analysis of the density", "program": "our DFT code", "known_error": "In our tests on over 100 crystals, our DFT code's and VASP's mean charges of an element differed by 0.01 e in the median, and by about 0.3 e at most, in perchlorates, where our DFT code's match a calculation with all the electrons."}, "notes": ["A Bader charge is not an oxidation state: in a salt it's usually smaller, and in an alloy it also counts how the atoms share the space.", "Our own script averages the atoms' charges, and gives any maximum of the density on a bond between two like atoms of a non-metal or metalloid to those atoms.", "Electrons between the atoms, as in an electride, count as an atom's unless the density has a maximum there."], "structure": {"cell": {"a": 4.07, "c": 4.049}, "sites": [["Sc", "1a", 0, 0, 0], ["Zn", "1c", 0.5, 0.5, 0], ["Al", "2e", 0, 0.5, 0.5]], "relaxed_in": "r²SCAN", "starting_structure": "a calculated one, made by putting other elements into a structure from the Materials Project or the Crystallography Open Database and relaxing it with the learned potential PET-OMat"}, "values": {"mean_charges_e": {"Sc": 1.33, "Zn": -0.82, "Al": -0.25}, "mean_basin_volumes_Å3": {"Sc": 11.4, "Zn": 19.2, "Al": 18.2}}, "ground_state": {"method": "r²SCAN", "program": "our DFT code", "energy_above_hull_meV_per_atom": 3, "magnetic_order": "none"}, "run_times": {"this_property": ["Our DFT code, r²SCAN single point with Bader charges (4 atoms, 3,168 k-points): 17 s on 4 vCPUs (AMD EPYC)."]}}